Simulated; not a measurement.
{"formula": "CuRhO2", "space_group": "R-3m", "property": "point defect", "of": {"defect": "O vacancy"}, "method": {"name": "HSE06 supercell at one k-point, with the atoms held where r²SCAN left them after a search in PBEsol, and corrected for its size", "program": "VASP 6.6.1, with our DFT code for the band gap and the permittivities, and pydefect 0.10.1 for the correction", "known_error": "Seven anion vacancies' levels were 0.5 eV from measured ones on average."}, "notes": ["Charges from +2 to −2 were calculated, in a supercell of 72 atoms whose images lie 9.6 Å apart. There, at one mean-value k-point, away from Γ, VASP relaxed nine defect structures with PBEsol, and then, with r²SCAN, the best at each charge that the defect held. A relaxation stops, often at its first step in the second functional, once it is predicted to gain under 4 meV more in the first or 8 meV in the second, and that gain is counted. One that runs out of steps may have up to 50 meV left. The size correction (after Kumagai and Oba) uses a static permittivity of 9.2 to 12.3 by axis.", "The remaining notes are on the crystal's structure and ground state.", "r²SCAN puts Cu's and Ag's filled d levels too high, so such a compound's gap is typically 0.8 to 1.5 eV too narrow, and can close."], "caution": "Some of these results are doubtful; see the notes after them.", "values": {"host_band_gap_eV": 2.25, "stable_charges": [0, -1], "transition_levels": [{"charges": "0/-1", "above_valence_band_eV": 1.87, "below_conduction_band_eV": 0.38}]}, "structure": {"cell": {"a": 3.085, "c": 17.024}, "sites": [["Cu", "3a", 0, 0, 0], ["Rh", "3b", 0, 0, 0.5], ["O", "6c", 0, 0, 0.1072]], "relaxed_in": "r²SCAN", "starting_structure": "a measured one from the Crystallography Open Database"}, "ground_state": {"method": "r²SCAN", "program": "our DFT code", "energy_above_hull_meV_per_atom": 0, "magnetic_order": "none"}, "notes_on_the_results": {"notes": ["VASP then ran HSE06 on three of the defect's structures and on the perfect cell, with the atoms held. Those are the states that were stable in r²SCAN or might become so, and the hybrid hasn't tested any other charge. The valence-band top is the perfect cell's highest level, moved by r²SCAN's step from its k-point to the true top, and the gap of 2.3 eV is HSE06's by our DFT code.", "As the Fermi level rises through the gap, the defect's charge goes from 0 to −1. (0/−1) lies 1.87 eV above the valence-band top and 0.38 eV below the conduction-band bottom. No positive state was found to be stable in the gap (though the crossing (+1/0) lies only 0.01 eV inside the valence band).", "Counting from the valence-band top, the study from r²SCAN's energies, in the same gap, has (0/−1) at 1.89 eV.", "At a charge of 0, its nearest Cu (at first 1.83 Å away) moves about 0.35 Å inwards, and its 3 nearest Rh (at first 2.05 Å away) move about 0.1 Å inwards. At a charge of −1, with one unpaired electron and 58% of the atoms' spin on one Rh, its nearest Cu (at first 1.83 Å away) moves about 0.4 Å inwards, and its 3 nearest Rh (at first 2.05 Å away) move about 0.15 Å inwards.", "At a charge of −1, HSE06 leaves a force of 0.9 eV/Å, net of any in the perfect cell, on an atom, so that state might gain up to some tenths of an eV by relaxing."]}, "run_times": {"this_property": ["Our DFT code, r²SCAN single point (4 atoms, 256 k-points): 4 s on 4 vCPUs (AMD EPYC).", "Our DFT code, HSE06 single point with band energies (4 atoms, 432 k-points, bands at 4 k-points): 44 s on 16 vCPUs (AMD EPYC).", "Our DFT code, r²SCAN single point with band energies (4 atoms, 400 k-points, bands at 4 k-points): 6 s on 4 vCPUs (AMD EPYC).", "Our DFT code, r²SCAN DFPT Γ-point phonons, permittivity and Born charges with their ground state (4 atoms, 500 k-points, further k-points of its own for the field's response): 29 s on 4 vCPUs (Intel Xeon Platinum 8488C).", "pydefect, finite-size charge corrections, 13 runs: 2 to 3 s each on 4 vCPUs, summing to 31 s.", "Its runs, timed or not, include those on the perfect crystal, and the semilocal search for the defect's structures."]}}